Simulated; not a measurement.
{"formula": "Ca5Si2O8(CO3)", "space_group": "P2_1/c", "property": "point defect", "of": {"defect": "B on Si's site", "site": ["Si", "4e", 0.4434, 0.223, 0.3666]}, "method": {"name": "HSE06 supercell at one k-point, with the atoms held where r²SCAN left them after a search in PBEsol, and corrected for its size", "program": "VASP 6.6.1, with our DFT code for the band gap and the permittivities, and pydefect 0.10.1 for the correction"}, "notes": ["This B has no valence electron left to give once the defect's charge is −1, so at +1 the further holes are on the host's atoms. Only the nearest neighbours are listed, so longer bonds may be left out.", "The remaining notes are on the crystal's structure and ground state.", "The gap in r²SCAN is typically 20 to 30% too narrow, by our tests."], "caution": "Some of these results are doubtful; see the notes after them.", "structure": {"cell": {"a": 14.145, "b": 6.687, "c": 10.456, "beta": 101.35}, "sites": [["Ca", "4e", 0.0445, 0.0608, 0.2602], ["Ca", "4e", 0.111, 0.7418, 0.0323], ["Ca", "4e", 0.3262, 0.0082, 0.1333], ["Ca", "4e", 0.3308, 0.0086, 0.5458], ["Ca", "4e", 0.4264, 0.6599, 0.3595], ["Si", "4e", 0.1044, 0.2497, 0.0266], ["Si", "4e", 0.4434, 0.223, 0.3666], ["C", "4e", 0.2196, 0.6994, 0.3114], ["O", "4e", 0.0305, 0.1617, 0.8991], ["O", "4e", 0.0337, 0.1523, 0.6162], ["O", "4e", 0.1288, 0.7181, 0.2924], ["O", "4e", 0.1653, 0.0686, 0.1095], ["O", "4e", 0.17, 0.0766, 0.4769], ["O", "4e", 0.2638, 0.6974, 0.2141], ["O", "4e", 0.2703, 0.688, 0.4289], ["O", "4e", 0.3887, 0.1667, 0.7349], ["O", "4e", 0.4031, 0.505, 0.8607], ["O", "4e", 0.418, 0.1641, 0.9948], ["O", "4e", 0.4406, 0.7415, 0.1265]], "relaxed_in": "r²SCAN", "starting_structure": "a measured one from the Crystallography Open Database"}, "values": {"host_band_gap_eV": 6.39, "stable_charges": [1, 0, -1], "transition_levels": [{"charges": "+1/0", "above_valence_band_eV": 0.75, "below_conduction_band_eV": 5.64}, {"charges": "0/-1", "above_valence_band_eV": 1.32, "below_conduction_band_eV": 5.07}]}, "ground_state": {"method": "r²SCAN", "program": "our DFT code", "energy_above_hull_meV_per_atom": 0, "magnetic_order": "none"}, "notes_on_the_results": {"notes": ["Charges from +1 to −1 were calculated, in a supercell of 152 atoms whose images lie 12.4 Å apart. There, at one mean-value k-point, away from Γ, VASP relaxed ten defect structures with PBEsol, and then, with r²SCAN, the best at each charge that the defect held. A relaxation stops, often at its first step in the second functional, once it is predicted to gain under 4 meV more in the first or 8 meV in the second, and that gain is counted. One that runs out of steps may have up to 50 meV left. The size correction (after Kumagai and Oba) uses a static permittivity of 8.6 to 11.8 by axis. Of two sites it is on the one that is lowest at a charge of −1, by 0.80 eV in PBEsol. Its other charges were started only there, and on another site its levels may differ.", "VASP then ran HSE06 on three of the defect's structures and on the perfect cell, with the atoms held. Those are the states that were stable in r²SCAN or might become so, and the hybrid hasn't tested any other charge. The valence-band top is the perfect cell's highest level, moved by r²SCAN's step from its k-point to the true top, and the gap of 6.4 eV is HSE06's by our DFT code.", "As the Fermi level rises through the gap, the defect's charge goes from +1 to 0, then −1. (+1/0) lies 0.75 eV above the valence-band top and 5.64 eV below the conduction-band bottom. (0/−1) lies 1.32 eV above the valence-band top and 5.07 eV below the conduction-band bottom.", "Counting from the valence-band top, the study from r²SCAN's energies, in the same gap, has (+1/0) at 0.39 eV; (0/−1) at 1.41 eV.", "At a charge of −1, it has 4 O at 1.49 to 1.52 Å, where Si had 4 O at 1.63 Å. At a charge of 0, with one unpaired electron and 88% of the atoms' spin on two O, it has 4 O at 1.46 to 1.50 Å, where Si had 4 O at 1.63 Å. At a charge of +1, it has 4 O at 1.38 to 1.62 Å, where Si had 4 O at 1.63 Å, and lies 0.3 Å off the site, and one O atom has moved 0.8 Å off its site, and two O have formed a bond of 1.52 Å.", "In the study in r²SCAN, the last hole at a charge of +1 is bound hardly more deeply, if at all, than one that traps itself in the perfect crystal, which gains 0.97 eV with its self-interaction avoided. So it may belong or pass to the host, and that charge may not be stable. HSE06 often makes so wide a gap too narrow, by a few tenths of an eV or, in the widest, by over 2 eV, so levels may lie further from one edge or both than is given, and one just inside the true gap may be missed."], "on_the_method": {"known_error": "Only two deep acceptors' levels were checked, which were 0.06 and 0.13 eV deeper than measured."}}, "run_times": {"this_property": ["Our DFT code, r²SCAN single point (76 atoms, 12 k-points): 11 s on 16 vCPUs (AMD EPYC).", "Our DFT code, HSE06 single point with band energies (76 atoms, 9 k-points, bands at 1 k-point): 6.3 min on 32 vCPUs (AMD EPYC).", "Our DFT code, r²SCAN single point with band energies (76 atoms, 30 k-points, bands at 4 k-points): 28 s on 16 vCPUs (AMD EPYC).", "Our DFT code, r²SCAN DFPT Γ-point phonons, permittivity and Born charges with their ground state (76 atoms, 12 k-points, further k-points of its own for the field's response): 6.1 min on 16 vCPUs (AMD EPYC).", "pydefect, finite-size charge corrections, 11 runs: 2 to 3 s each on 4 vCPUs, summing to 27 s.", "Its runs, timed or not, include those on the perfect crystal, and the semilocal search for the defect's structures."]}}